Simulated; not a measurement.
{"material": "amorphous Y₀.₆Si₀.₄O₁.₇ on GaN", "family": "amorphous insulators on GaN and silicon carbide", "design": {"channel": "GaN", "host": "Y", "guest": "Si", "share": 0.4, "nitrogen": 0}, "what": "one cell of amorphous Y₀.₆Si₀.₄O₁.₇", "formula": "Y24O68Si16", "method": "Quenched from the melt with the learned potential PET-MAD, which also gave the vibrations, and relaxed with its cell in r²SCAN (our DFT code). The gap with vibrations is from one snapshot, so its difference from the gap at rest is noisy. A gap is at Γ. It passes over one filled level for every 20 anions, and up to as many empty ones that are spread over fewer than ten atoms. The optical permittivity is from r²SCAN in VASP.", "check_against_measurements": {"summary": "Barriers for holes were compared with 18 photoemission values from three groups, mostly of simple oxides on GaN. A change of insulator within one group's values was 0.63 eV off, against 1.03 eV for predicting no change, but among the metal oxides alone it was hardly better than predicting no change. Barriers for electrons failed the same check (1.6 eV off, no better than no change), and oxynitrides, the interface's own dipole and the other properties are unchecked.", "properties": {"barrier for holes": {"bar": "missed, with an error in a change of 0.63 eV, where 0.5 was allowed and predicting no change gives 1.03", "least_change_taken_as_resolved": "0.65 eV"}}, "failed": {"barrier for electrons": "an error in a change of 1.63 eV, against a bar of 0.50 and 1.60 for predicting no change"}}, "known_limit": "Against 12 measured cases on GaN and SiC, ten of this method's conduction edges were within about 0.8 eV, as often high as low. MgO's was about 3 eV too low, and that of an oxide of Al and Ti 1.5 eV too high. So a change in the barrier for electrons between insulators was no better than predicting none.", "caveats": ["By our own rule, a cell is partly crystallised if its cations' strongest Bragg peak is over half a perfect crystal's. Glassy ones have 0.15 to 0.4 of it, and some lie between.", "The hybrid's gaps of these glasses can miss those of real films by about 2 eV either way. Silica's is 9.9 eV against a measured 8.9 (Afanas'ev and Stesmans, 2000), and MgO's barriers on GaN are 2.3 eV for holes and 0.1 for electrons, against a measured 1.2 and 2.8 (Supardan and colleagues, 2019)."], "quench_ps": 14.1, "partly_crystallised": false, "density_g_cm3": 3.945, "optical_permittivity_zz": 2.998, "gap_ev": {"r2scan": 4.69, "hse06": 5.754, "dielectric_dependent_pbe0": 7.284, "dielectric_dependent_pbe0_with_vibrations": 7.021}, "cations": {"Si": {"anions_around": 4.0, "median_bond_angstrom": 1.629}, "Y": {"anions_around": 6.417, "median_bond_angstrom": 2.318}}, "largest_force_left_ev_angstrom": 0.038, "structure_from_learned_potential": {"lattice_angstrom": [[11.562, 0.0, 0.0], [0.0, 11.562, 0.0], [0.0, 0.0, 11.562]], "sites_fractional": [["O", 0.6179, 0.2347, 0.5892], ["Si", 0.9262, 0.2586, 0.8016], ["O", 0.1514, 0.491, 0.9143], ["O", 0.5296, 0.0441, 0.8059], ["Y", 0.5049, 0.605, 0.5378], ["Si", 0.4108, 0.3066, 0.0915], ["O", 0.219, 0.157, 0.607], ["O", 0.3312, 0.9973, 0.2659], ["Si", 0.4397, 0.6285, 0.9392], ["O", 0.6706, 0.6521, 0.2198], ["O", 0.8909, 0.4494, 0.2425], ["Y", 0.4972, 0.5742, 0.1812], ["Y", 0.7382, 0.1105, 0.2474], ["O", 0.1725, 0.6839, 0.6111], ["O", 0.7597, 0.3677, 0.4669], ["O", 0.9629, 0.2209, 0.1939], ["Y", 0.9254, 0.4098, 0.5517], ["Y", 0.4681, 0.3265, 0.3413], ["O", 0.0739, 0.0047, 0.482], ["O", 0.7134, 0.2331, 0.1081], ["O", 0.5263, 0.3363, 0.0183], ["O", 0.8739, 0.1792, 0.9019], ["O", 0.0137, 0.9165, 0.1683], ["O", 0.8734, 0.8281, 0.9676], ["O", 0.0248, 0.9046, 0.7214], ["Si", 0.1667, 0.2196, 0.7208], ["Y", 0.2125, 0.4795, 0.1048], ["O", 0.5226, 0.5077, 0.3796], ["O", 0.1729, 0.358, 0.6961], ["O", 0.6247, 0.4191, 0.1979], ["O", 0.8153, 0.0217, 0.088], ["O", 0.1496, 0.6632, 0.1592], ["O", 0.6677, 0.8399, 0.0709], ["Y", 0.725, 0.5119, 0.3375], ["Y", 0.1995, 0.3387, 0.5009], ["Y", 0.0641, 0.8299, 0.5378], ["O", 0.6425, 0.3113, 0.7988], ["O", 0.3953, 0.5627, 0.8207], ["O", 0.0229, 0.3896, 0.057], ["O", 0.422, 0.0012, 0.0545], ["Y", 0.2541, 0.0577, 0.4382], ["O", 0.2523, 0.1925, 0.8255], ["Si", 0.7721, 0.9143, 0.0132], ["Y", 0.0418, 0.7627, 0.0353], ["O", 0.5792, 0.4661, 0.6541], ["O", 0.1368, 0.775, 0.8699], ["O", 0.0829, 0.9822, 0.9358], ["O", 0.1064, 0.4105, 0.2566], ["Y", 0.7597, 0.651, 0.0363], ["Si", 0.0145, 0.4722, 0.9402], ["O", 0.7348, 0.4474, 0.9952], ["Y", 0.8361, 0.8432, 0.7641], ["Y", 0.9415, 0.1049, 0.5698], ["Si", 0.987, 0.3584, 0.1952], ["O", 0.3822, 0.4072, 0.1911], ["O", 0.3203, 0.2369, 0.4056], ["Y", 0.5264, 0.9116, 0.9389], ["Y", 0.0265, 0.5977, 0.3064], ["O", 0.8506, 0.2693, 0.6846], ["Si", 0.8186, 0.643, 0.5519], ["O", 0.4098, 0.7645, 0.6237], ["O", 0.0931, 0.5036, 0.4942], ["Y", 0.2879, 0.7266, 0.7621], ["Y", 0.3091, 0.3872, 0.8313], ["O", 0.5657, 0.608, 0.9943], ["O", 0.7365, 0.6818, 0.8387], ["O", 0.8046, 0.9041, 0.2922], ["Y", 0.9827, 0.0913, 0.0517], ["Si", 0.4044, 0.8583, 0.5174], ["O", 0.8352, 0.5467, 0.6551], ["O", 0.5651, 0.0143, 0.2346], ["Si", 0.9261, 0.8424, 0.2553], ["O", 0.2518, 0.9313, 0.7645], ["O", 0.7964, 0.1401, 0.4493], ["O", 0.8083, 0.0128, 0.6805], ["Y", 0.7208, 0.4998, 0.801], ["Si", 0.4355, 0.0472, 0.1838], ["Y", 0.2724, 0.7928, 0.2673], ["Si", 0.124, 0.9108, 0.8234], ["Si", 0.7018, 0.2401, 0.473], ["Si", 0.6609, 0.3563, 0.0756], ["O", 0.8836, 0.5803, 0.4412], ["O", 0.4303, 0.2902, 0.7052], ["O", 0.951, 0.3939, 0.839], ["O", 0.2991, 0.3206, 0.0117], ["Si", 0.2044, 0.5913, 0.5101], ["O", 0.3176, 0.5135, 0.5379], ["O", 0.0075, 0.7907, 0.3608], ["Y", 0.613, 0.8257, 0.2765], ["O", 0.0285, 0.2652, 0.5042], ["O", 0.8802, 0.7622, 0.5912], ["O", 0.44, 0.7497, 0.2176], ["O", 0.9056, 0.7187, 0.1818], ["Si", 0.563, 0.3293, 0.6854], ["O", 0.408, 0.9951, 0.5521], ["O", 0.3549, 0.5853, 0.042], ["O", 0.5059, 0.8079, 0.4362], ["O", 0.4301, 0.1938, 0.1762], ["Y", 0.7053, 0.1225, 0.7885], ["O", 0.2742, 0.8575, 0.4539], ["O", 0.2102, 0.6483, 0.3817], ["Y", 0.3759, 0.0851, 0.7198], ["O", 0.9484, 0.591, 0.9692], ["O", 0.6874, 0.6491, 0.5042], ["O", 0.619, 0.2228, 0.3613], ["O", 0.036, 0.1806, 0.7516], ["O", 0.7166, 0.9572, 0.8916], ["O", 0.4183, 0.7634, 0.9028]]}, "structure_after_r2scan": {"lattice_angstrom": [[11.638, -0.146, 0.292], [-0.146, 11.301, 0.121], [0.292, 0.121, 11.76]], "sites_fractional": [["O", 0.6221, 0.2297, 0.592], ["Si", 0.9318, 0.2613, 0.8036], ["O", 0.162, 0.4928, 0.9173], ["O", 0.5325, 0.0403, 0.808], ["Y", 0.5014, 0.6059, 0.5291], ["Si", 0.4065, 0.3072, 0.0971], ["O", 0.2237, 0.1509, 0.6147], ["O", 0.3339, 0.9949, 0.2701], ["Si", 0.4418, 0.628, 0.9348], ["O", 0.6726, 0.6502, 0.2124], ["O", 0.88, 0.4585, 0.227], ["Y", 0.5008, 0.5733, 0.1737], ["Y", 0.7469, 0.1165, 0.2435], ["O", 0.1684, 0.6846, 0.6179], ["O", 0.7638, 0.3672, 0.464], ["O", 0.9388, 0.2212, 0.1973], ["Y", 0.919, 0.4109, 0.5577], ["Y", 0.4738, 0.3229, 0.337], ["O", 0.0797, 0.0052, 0.4813], ["O", 0.7018, 0.2273, 0.0997], ["O", 0.5219, 0.3438, 0.0197], ["O", 0.8749, 0.1816, 0.9056], ["O", 0.0121, 0.9305, 0.1635], ["O", 0.8756, 0.8289, 0.9711], ["O", 0.0294, 0.9031, 0.7172], ["Si", 0.1721, 0.2105, 0.7292], ["Y", 0.2107, 0.4817, 0.1049], ["O", 0.5248, 0.5057, 0.3752], ["O", 0.1877, 0.3531, 0.7075], ["O", 0.6223, 0.4153, 0.1952], ["O", 0.8187, 0.025, 0.0847], ["O", 0.1539, 0.6721, 0.1601], ["O", 0.6679, 0.84, 0.0732], ["Y", 0.7237, 0.5127, 0.3347], ["Y", 0.2031, 0.3398, 0.5159], ["Y", 0.0636, 0.8247, 0.5304], ["O", 0.6343, 0.3148, 0.7943], ["O", 0.4046, 0.5547, 0.8226], ["O", 0.0218, 0.3781, 0.0515], ["O", 0.4289, 0.9951, 0.0612], ["Y", 0.2599, 0.0585, 0.4445], ["O", 0.251, 0.178, 0.8322], ["Si", 0.774, 0.917, 0.0127], ["Y", 0.0464, 0.7742, 0.0369], ["O", 0.5697, 0.4665, 0.6457], ["O", 0.1299, 0.7663, 0.8652], ["O", 0.0811, 0.9746, 0.9307], ["O", 0.0892, 0.4157, 0.2489], ["Y", 0.7707, 0.6494, 0.0347], ["Si", 0.0231, 0.472, 0.9397], ["O", 0.7314, 0.4486, 0.9882], ["Y", 0.8427, 0.8447, 0.7655], ["Y", 0.9437, 0.1027, 0.5688], ["Si", 0.9737, 0.3613, 0.1889], ["O", 0.377, 0.4075, 0.1947], ["O", 0.3205, 0.2426, 0.4099], ["Y", 0.5317, 0.9067, 0.9419], ["Y", 0.0201, 0.6055, 0.3006], ["O", 0.8534, 0.2699, 0.6943], ["Si", 0.8109, 0.6454, 0.5476], ["O", 0.4077, 0.761, 0.6242], ["O", 0.0902, 0.4987, 0.5099], ["Y", 0.2837, 0.7155, 0.7638], ["Y", 0.3147, 0.3751, 0.8397], ["O", 0.5688, 0.6113, 0.9803], ["O", 0.7475, 0.6873, 0.8437], ["O", 0.802, 0.9102, 0.2884], ["Y", 0.9862, 0.0975, 0.0451], ["Si", 0.4043, 0.8567, 0.5181], ["O", 0.8109, 0.5462, 0.6517], ["O", 0.5673, 0.0145, 0.236], ["Si", 0.9247, 0.8514, 0.2531], ["O", 0.2537, 0.9242, 0.7611], ["O", 0.8002, 0.1369, 0.4524], ["O", 0.8095, 0.0137, 0.6828], ["Y", 0.6907, 0.5121, 0.8053], ["Si", 0.442, 0.044, 0.1861], ["Y", 0.2768, 0.7957, 0.2705], ["Si", 0.1229, 0.9049, 0.817], ["Si", 0.7049, 0.2356, 0.4728], ["Si", 0.6559, 0.355, 0.0721], ["O", 0.8835, 0.5809, 0.4418], ["O", 0.43, 0.281, 0.7055], ["O", 0.9682, 0.3972, 0.8361], ["O", 0.2964, 0.3141, 0.0215], ["Si", 0.1955, 0.5956, 0.5141], ["O", 0.3129, 0.5234, 0.5269], ["O", 0.0007, 0.8021, 0.3566], ["Y", 0.616, 0.8246, 0.2751], ["O", 0.0307, 0.2679, 0.5148], ["O", 0.8763, 0.7642, 0.5891], ["O", 0.4422, 0.7458, 0.2203], ["O", 0.9081, 0.7243, 0.1833], ["Si", 0.5615, 0.3266, 0.6812], ["O", 0.4138, 0.996, 0.5505], ["O", 0.3594, 0.5858, 0.0429], ["O", 0.5025, 0.8034, 0.4335], ["O", 0.4319, 0.1926, 0.1791], ["Y", 0.7085, 0.1265, 0.789], ["O", 0.2774, 0.8559, 0.459], ["O", 0.186, 0.6613, 0.3904], ["Y", 0.3827, 0.0766, 0.7204], ["O", 0.9597, 0.5906, 0.9779], ["O", 0.6865, 0.6553, 0.4922], ["O", 0.6246, 0.2209, 0.3649], ["O", 0.0374, 0.1781, 0.7537], ["O", 0.7217, 0.96, 0.8941], ["O", 0.4165, 0.7634, 0.8948]]}, "run_times": ["r²SCAN and HSE06 on the channel's crystal in our DFT code (4 atoms): 11 s on 16 vCPUs (Intel Xeon).", "melt, quench and vibrations of the glass with PET-MAD, 6 runs (108 atoms): 786 to 2,354 s each on 4 vCPUs (AMD EPYC, Intel Xeon).", "r²SCAN relaxation of the glass in our DFT code, 6 runs (108 atoms): 112 to 362 s each on 16 vCPUs (AMD EPYC, Intel Xeon).", "levels of the glass in our DFT code, once with HSE06 and twice with dielectric-dependent PBE0, 6 runs (108 atoms): 221 to 355 s each on 16 vCPUs (AMD EPYC, Intel Xeon).", "melt and quench of the insulator on the channel with PET-MAD, 10 runs (285 atoms): 1,086 to 1,793 s each on 16 vCPUs (AMD EPYC).", "r²SCAN relaxation of the stack in our DFT code, 10 runs (375 atoms): 290 to 603 s each on 16 vCPUs (AMD EPYC, Intel Xeon)."]}